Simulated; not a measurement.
{"conductor": "Ru (hcp)", "boundary": "Σ7 (21-30)[0001] symmetric tilt boundary", "disorientation_deg": 21.8, "guest": "S", "series": ["The resistance that guests add to the Σ7 (21-30)[0001] symmetric tilt boundary of Ru (hcp)", "The resistance that S adds to conductors' grain boundaries"], "method": "Landauer transmission at zero bias between two semi-infinite perfect crystals, from plane-wave PAW DFT in our DFT code, in r²SCAN, PBEsol and LAK (the meta-GGA of Lebeda, Aschebrock and Kümmel), all on one structure. The junction's potential comes from a slab of 109 atoms, with about 15 Å or more of each crystal, k-points that span 38 Å or more, a Gaussian smearing of 0.1 eV and no search for lower electronic states. Each crystal's potential comes from a bulk run of its own. The plane waves fade out smoothly around 450 eV in r²SCAN, 360 eV in PBEsol and 570 eV in LAK. The conductance per area, G, is averaged over the electrons' energies at 300 K, with the atoms at rest, and is summed over 895 inequivalent k-points in r²SCAN, which the program refined. With G₁ and G₂ the perfect crystals' ballistic conductances, the specific resistance is 1/G − (1/G₁ + 1/G₂)/2, a formula that takes the arriving electrons' directions to be randomised. 1 fΩ m² is 10⁻¹⁵ Ω m². Those sizes and methods are of the cell with 3.28 guests per nm². The clean boundary has the same cutoffs, in its own repeat.", "structure_found_by": "The clean boundary is flat, ordered and at 0 K. 1,330 trials on interatomic potentials, ranked by the learned potential PET-MAD, proposed its forms. r²SCAN relaxed the best in a periodic bicrystal, whose boundaries are about 12 Å apart, and this is the lowest that ended soundly, or the simplest that ties with it. It was then set between two perfect crystals at r²SCAN's lattice, which were held at the offset of that bicrystal's grains, and r²SCAN relaxed the 18 Å between them again, in a slab with about 7 Å or more of each. At 1.64 guests per nm², a learned potential proposed the guest's sites, r²SCAN relaxed 7 of them, and the lowest sound one was taken. Each denser cell starts from that site in a smaller repeat, with no new search, so it needn't be the lowest form at its coverage, and whether it would form wasn't calculated. Every cell was relaxed as a bicrystal with guests at one of its two boundaries, whose grains could part and slide, and then between perfect crystals as the clean one was. The guests are an ordered array, and not a random one. The dilute guest had no moment over 0.1 μB, so no cell has spin.", "tests": "On 15 ordered grain boundaries in 11 conductors, 25 Å of each crystal in the slab changed the resistance by at most 0.5%. Relaxing a region about 10 Å thicker around each of those boundaries changed its resistance by at most 2%. As a second code, SIESTA with TBtrans repeated 200 of our smaller ordered boundaries in PBEsol, on the same structures and by the same formula. Of those, 95 had a guest, and 183 were drawn at random. It gave no result on 2 more. Our DFT code's whole resistance differed from SIESTA's by a median 1.3%, and by at most 20%. In seven null tests, in which the guest was the host's own atom in a shaken supercell, the resistance came within 1.5% of the clean boundary's, and our margin for a real change is twice that. Without the refined run, what the guests add in the main method moved by a median 0.2% of the clean boundary's resistance, and by at most 3%, in 51 cells of 19 cases. A null test at copper's coherent twin was then 3.6% off, so without that run the margin is 7% at a boundary that reflects under a tenth.", "lab_check": "We found no usable measurement of what a known amount of an impurity adds to a boundary's resistance. On elemental metals' clean boundaries this method missed its lab check, as in earlier studies, since real polycrystals resisted up to several times as much.", "the_dilute_site": {"about": "In r²SCAN, PBEsol and RPBE, on r²SCAN's structures, scaled to each method's lattice, at a fixed length and at 0 K. A negative energy favours the boundary over the guest's lowest site in the bulk. In 20 tests, twice the area moved such an energy by about 0.04 eV on average (3 to 6% of the mean size), and by 0.2 eV at most. The lab check above isn't of these energies.", "sort": "in place of Ru", "distance_from_the_boundary's_plane_A": 0.53, "segregation_energy_eV": {"r²SCAN": -2.45, "PBEsol": -2.41, "RPBE": -2.24}}, "by_coverage": [{"guests_per_nm2": 1.64, "guests'_spacing_along_their_rows_and_between_those_A": [8.3, 7.3], "doubts": ["Some of these results are doubtful; see the notes after them."], "results": {"r²SCAN": {"specific_resistance_fOhm_m2": 0.704, "conductance_per_fOhm_m2": 0.7216, "perfect_crystal's_ballistic_conductance_per_fOhm_m2": 1.47, "percent_of_channels_reflected": 50.8, "program's_estimate_of_the_k_sum's_error_in_the_conductance_percent": 0.8}, "PBEsol": {"specific_resistance_fOhm_m2": 0.71, "conductance_per_fOhm_m2": 0.7168, "perfect_crystal's_ballistic_conductance_per_fOhm_m2": 1.46, "percent_of_channels_reflected": 50.9, "program's_estimate_of_the_k_sum's_error_in_the_conductance_percent": 0.8}, "LAK": {"specific_resistance_fOhm_m2": 0.706, "conductance_per_fOhm_m2": 0.7213, "perfect_crystal's_ballistic_conductance_per_fOhm_m2": 1.47, "percent_of_channels_reflected": 50.9, "program's_estimate_of_the_k_sum's_error_in_the_conductance_percent": 0.8}}, "clean_boundary's_specific_resistance_fOhm_m2": {"r²SCAN": 0.576, "PBEsol": 0.579, "LAK": 0.579}, "added_resistance_fOhm_m2": {"r²SCAN": 0.128, "PBEsol": 0.13, "LAK": 0.127}, "added_as_percent_of_the_clean": {"r²SCAN": 22, "PBEsol": 22, "LAK": 22}, "agreement": "All 3 methods with a value have it raise the resistance, by 22%.", "in_r²SCAN": {"guest's_neighbours_within_1.25_times_its_shortest_bonds_A": {"Ru": [2.21, 2.29, 2.29, 2.37, 2.39, 2.6]}, "widening_over_the_clean_boundary_A": -0.07, "grains'_slide_from_the_start_A": 0.05, "largest_change_in_a_distance_under_3.5_A_from_the_start_A": 0.06, "guest's_Bader_charge_e": -0.57}, "notes_on_the_results": {"doubts": ["In r²SCAN and PBEsol and LAK this cell or the clean one lacks the second, refined self-consistent run, so their difference is less sure."]}}, {"guests_per_nm2": 3.28, "guests'_spacing_along_their_rows_and_between_those_A": [4.3, 7.2], "doubts": ["Some of these results are doubtful; see the notes after them."], "results": {"r²SCAN": {"specific_resistance_fOhm_m2": 0.802, "conductance_per_fOhm_m2": 0.6733, "perfect_crystal's_ballistic_conductance_per_fOhm_m2": 1.46, "percent_of_channels_reflected": 54.0, "program's_estimate_of_the_k_sum's_error_in_the_conductance_percent": 0.8}, "PBEsol": {"specific_resistance_fOhm_m2": 0.808, "conductance_per_fOhm_m2": 0.6691, "perfect_crystal's_ballistic_conductance_per_fOhm_m2": 1.46, "percent_of_channels_reflected": 54.1, "program's_estimate_of_the_k_sum's_error_in_the_conductance_percent": 0.8}, "LAK": {"specific_resistance_fOhm_m2": 0.807, "conductance_per_fOhm_m2": 0.6716, "perfect_crystal's_ballistic_conductance_per_fOhm_m2": 1.47, "percent_of_channels_reflected": 54.2, "program's_estimate_of_the_k_sum's_error_in_the_conductance_percent": 0.8}}, "clean_boundary's_specific_resistance_fOhm_m2": {"r²SCAN": 0.576, "PBEsol": 0.579, "LAK": 0.579}, "added_resistance_fOhm_m2": {"r²SCAN": 0.227, "PBEsol": 0.229, "LAK": 0.228}, "added_as_percent_of_the_clean": {"r²SCAN": 39, "PBEsol": 39, "LAK": 39}, "agreement": "All 3 methods with a value have it raise the resistance, by 39%.", "in_r²SCAN": {"guest's_neighbours_within_1.25_times_its_shortest_bonds_A": {"Ru": [2.17, 2.25, 2.25, 2.31, 2.31, 2.61, 2.62]}, "widening_over_the_clean_boundary_A": -0.13, "grains'_slide_from_the_start_A": 0.39, "largest_change_in_a_distance_under_3.5_A_from_the_start_A": 0.55, "guest's_Bader_charge_e": -0.6}, "notes_on_the_results": {"doubts": ["From its start at the searched site the grains slid by 0.4 Å, and neighbours' distances changed by up to 0.6 Å. So the boundary has changed its form, and the added resistance includes that.", "In r²SCAN and PBEsol and LAK this cell or the clean one lacks the second, refined self-consistent run, so their difference is less sure."]}}], "the_boundary": {"about": "In r²SCAN, for the clean boundary in the periodic bicrystal. A bond joins atoms within 3.24 Å. An atom is disturbed if its neighbours lie, as a root mean square, over a tenth of the shortest bond from their places in either grain.", "lattice_constants_A": [2.704, 2.704, 4.262], "energy_J_m2": 1.841, "excess_volume_A3_per_A2": 0.29, "repeat's_area_A2": 30.5, "the_boundary's_plane_is": "no mirror or glide plane", "disturbed_atoms_per_nm2": 32.8, "net_bonds_missing_per_nm2": 9.8, "shortest_distances_A": {"bicrystal": {"Ru–Ru": 2.38}, "bulk": {"Ru–Ru": 2.64}}}, "structure_at_3.28_guests_per_nm2": {"guest's_place_among_the_atoms_between_counted_from_0": 19, "repeat_in_the_plane_A": [[4.2623, 0.0, 0.0], [0.0, 7.1544, 0.0]], "lower_crystal": {"fills_the_heights_below_A": 3.18, "vectors_A": [[4.2623, 0.0, 0.0], [0.0, 7.1544, 0.0], [0.0, -2.5551, 0.8851]], "atoms_A": [["Ru", 1.069, 1.716, 5.688], ["Ru", 3.2, 3.249, 5.983]]}, "atoms_between_A": [["Ru", 3.2, 3.753, 3.313], ["Ru", 1.069, 6.82, 3.915], ["Ru", 3.2, 1.2, 4.218], ["Ru", 1.069, 4.256, 4.792], ["Ru", 3.199, 5.797, 5.081], ["Ru", 1.071, 1.705, 5.705], ["Ru", 3.201, 3.245, 5.995], ["Ru", 1.067, 6.308, 6.563], ["Ru", 3.204, 0.677, 6.873], ["Ru", 1.065, 3.775, 7.47], ["Ru", 3.198, 5.311, 7.691], ["Ru", 1.078, 1.205, 8.35], ["Ru", 3.207, 2.686, 8.611], ["Ru", 1.075, 5.813, 9.185], ["Ru", 3.211, 0.241, 9.596], ["Ru", 1.069, 3.16, 10.098], ["Ru", 3.179, 4.689, 10.213], ["Ru", 1.158, 0.904, 11.443], ["Ru", 3.245, 2.375, 11.442], ["S", 4.108, 6.328, 11.442], ["Ru", 3.173, 4.688, 12.667], ["Ru", 1.065, 3.16, 12.784], ["Ru", 3.204, 0.238, 13.288], ["Ru", 1.069, 5.811, 13.694], ["Ru", 3.202, 2.685, 14.27], ["Ru", 1.072, 1.203, 14.528], ["Ru", 3.192, 5.305, 15.185], ["Ru", 1.059, 3.769, 15.41], ["Ru", 3.199, 0.67, 16.006], ["Ru", 1.061, 6.299, 16.321], ["Ru", 3.196, 3.24, 16.89], ["Ru", 1.065, 1.697, 17.177], ["Ru", 3.194, 5.792, 17.805], ["Ru", 1.063, 4.253, 18.088], ["Ru", 3.195, 1.192, 18.66], ["Ru", 1.064, 6.816, 18.969], ["Ru", 3.195, 3.743, 19.559], ["Ru", 1.064, 2.211, 19.847], ["Ru", 3.196, 6.304, 20.442], ["Ru", 1.064, 4.767, 20.73], ["Ru", 3.196, 1.702, 21.328]], "upper_crystal": {"fills_the_heights_above_A": 21.472, "vectors_A": [[-4.2623, 0.0, 0.0], [0.0, -7.1544, 0.0], [0.0, 2.5551, 0.8851]], "atoms_A": [["Ru", 3.196, 5.793, 17.784], ["Ru", 1.065, 4.26, 18.079]]}}, "run_times": ["r²SCAN relaxation between two leads, in our DFT code (73 atoms): 12 s on one H200.", "r²SCAN relaxation of a bicrystal and its third vector, in our DFT code (108 atoms): 231 s on 32 vCPUs (Intel Xeon).", "r²SCAN relaxation of a bicrystal and its third vector, in our DFT code (108 atoms): 14 s on one H200.", "r²SCAN relaxation between two leads, in our DFT code, 2 runs (73 to 146 atoms): 236 to 578 s each on 32 vCPUs (AMD EPYC, Intel Xeon).", "r²SCAN transmission in our DFT code (218 atoms): 297 s on one H100.", "PBEsol transmission in our DFT code (218 atoms): 260 s on one H100.", "LAK transmission in our DFT code (218 atoms): 348 s on one H100.", "r²SCAN transmission in our DFT code, 2 runs (109 atoms): 1,164 to 4,053 s each on 32 vCPUs (Intel Xeon).", "PBEsol transmission in our DFT code, 2 runs (109 atoms): 3,491 to 4,092 s each on 32 vCPUs (Intel Xeon).", "LAK transmission in our DFT code, 2 runs (109 atoms): 3,828 to 5,488 s each on 32 vCPUs (Intel Xeon).", "r²SCAN relaxation of a bicrystal and its third vector, in our DFT code, 2 runs (54 atoms): 72 to 144 s each on 16 vCPUs (AMD EPYC)."]}